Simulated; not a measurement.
{"material": "amorphous SiO₂/largely crystalline HfO₂ with an oxide layer of 50% Be and 50% Ge", "family": "dipole layers between amorphous silica and largely crystalline hafnia", "design": {"dopant": "Be", "codopant": "Ge", "share": 50}, "added_cations_1e14_per_cm2": {"Be": 3.63, "Ge": 3.63}, "method": "Learned potentials made this structure. NEP89 quenched the two films, and PET-MAD relaxed them, and then, with every mass set to 25 u, melted the middle of the stack at 5000 K, held it at 3200 K for 4.5 ps, cooled it to 1400 K in 9 ps and then to 100 K, and relaxed it. r²SCAN at 500 eV (PAW, Γ point, dipole correction) then relaxed it for up to 12 steps, towards 0.12 eV/Å. Atoms tagged 0 stayed where the potentials put them, and those tagged 2 moved as one body. The undoped stacks' and crystalline oxides' values were calculated beforehand in the DFT code, with the same PAW files. A threshold shift is the vacuum step of a blank, which is the same stack with a layer of HfO₂, less this stack's.", "check_against_measurements": "This method missed its check: for six elements, differences between mean shifts were 0.32 V off, where 0.25 was allowed and predicting no change gives 0.44. That supports a large change's direction, and not its size. The other quantities are unchecked. No measured shift was compared for Be. No measured shift was compared for Ge.", "limits": "There is no silicon channel, gate metal or fixed charge, and the layer was put at the interface by hand. The potentials have no explicit long-range electrostatics. PET-MAD's energies favour large dipoles more than r²SCAN's do, so it probably exaggerates differences between layers. The slab's free faces can set its gap. The melt's height is fixed by an assumed volume for each oxide, which the added thickness mostly repeats.", "note": "This is one small glass. Its step scatters from glass to glass by 0.6 to 1.2 V, depending on the layer, so only the mean of many is a prediction. A state's shares are as the DFT code divides it among the atoms, and another division would give other shares.", "zero_of_the_shifts": "The blank only adds HfO₂ to HfO₂, which should shift nothing, yet its vacuum step lies 0.26 ± 0.05 V from that of the stack with no layer, for an unknown cause. So the zero of these shifts is unsure by about that much, and those from the blank were mostly more negative than the measured ones.", "threshold_shift_of_all_cells_V": {"mean": 0.158, "standard_error": 0.072, "cells": 126, "mean_from_the_stack_with_no_layer": 0.423}, "r2SCAN": {"vacuum_step_hafnia_less_silica_eV": -1.128, "slab_gap_eV": 3.621, "highest_filled_state_shares": {"O": 0.95, "Si": 0.0, "Hf": 0.05, "Be": 0.0, "Ge": 0.0}, "lowest_empty_state_shares": {"O": 0.55, "Si": 0.02, "Hf": 0.08, "Be": 0.01, "Ge": 0.35}, "threshold_shift_V": -0.29, "largest_force_left_eV_per_angstrom": 0.095, "dopants": {"Be": {"effective_coordination_number": 3.36, "oxygen_bond_angstrom": 1.586, "share_of_its_oxygens_on_Si": 0.36, "share_of_its_oxygens_on_Hf": 0.45}, "Ge": {"effective_coordination_number": 3.93, "oxygen_bond_angstrom": 1.757, "share_of_its_oxygens_on_Si": 0.43, "share_of_its_oxygens_on_Hf": 0.36}}, "Si_O_Si_bridges": 42, "oxygens_on_one_Si": 12, "O_O_bonds": 0}, "structure_from_the_learned_potentials": {"cell_angstrom": [10.5, 10.5, 29.0], "elements": "O O O O O O Si O O O O O Si Si O O Si O O Si O O Si Si O O O Si O Si Si O O O O O Si O O O Si O O Si Si Si O Si Si Si Si Si O O Si Si O O O O O Si O O Si O O O O O O O Hf O Hf Hf O Hf Hf Hf O Hf O O O O O O O Hf Hf O Hf Hf O O O O Hf O O O Hf O O O O Hf O O O O O Hf O O O Hf Hf Hf O Hf O O O Hf Hf O O O O O O O O O O Hf Hf O O O Hf O O Be O O O O Ge O O Be Ge Ge O O O Be O Be O Ge", "tags": "11011101000011110100001111110101011001101010001011111001111110011000000121112121222212212121211121221121211211122111211112222122112212222121112211111111111111111111", "positions_angstrom": [[0.294, 3.186, 12.002], [2.414, 9.761, 13.329], [5.738, 10.232, 6.573], [3.751, 5.694, 13.889], [4.095, 3.468, 12.412], [4.257, 1.09, 11.062], [6.43, 6.566, 7.802], [10.32, 5.833, 11.544], [1.25, 0.537, 7.686], [0.655, 1.933, 5.566], [3.642, 8.702, 7.011], [6.142, 5.999, 9.323], [7.587, 5.102, 12.6], [5.203, 6.912, 10.297], [10.041, 1.339, 9.367], [6.181, 8.08, 10.962], [0.728, 7.141, 8.202], [2.232, 1.83, 9.725], [9.621, 7.134, 5.656], [8.644, 1.46, 8.541], [10.139, 5.967, 7.96], [3.02, 0.403, 5.893], [4.661, 4.987, 12.767], [0.226, 1.758, 12.808], [7.804, 9.222, 12.939], [9.191, 1.723, 13.359], [8.913, 7.986, 10.818], [5.122, 1.339, 15.211], [0.461, 9.756, 5.461], [8.359, 9.088, 14.479], [0.999, 1.764, 8.723], [4.641, 5.982, 11.492], [2.16, 6.698, 7.55], [0.868, 7.356, 9.766], [7.634, 4.559, 11.064], [4.944, 6.432, 7.087], [1.363, 0.512, 6.07], [7.762, 2.574, 9.296], [6.53, 2.262, 11.713], [7.773, 0.113, 8.314], [3.27, 0.57, 9.886], [8.379, 9.39, 6.144], [8.911, 4.518, 13.318], [7.14, 9.61, 7.201], [4.124, 10.233, 6.951], [3.674, 7.267, 7.722], [1.314, 1.737, 14.012], [10.28, 2.947, 6.551], [10.42, 7.378, 11.059], [7.602, 8.055, 11.792], [1.593, 9.722, 11.978], [6.921, 3.25, 10.444], [0.963, 5.019, 13.727], [0.056, 8.493, 7.607], [9.87, 8.713, 6.154], [4.933, 2.498, 11.375], [0.52, 0.472, 11.893], [0.74, 8.339, 12.042], [6.175, 4.722, 13.303], [3.705, 6.911, 18.116], [0.253, 4.484, 17.411], [9.252, 5.818, 6.604], [8.962, 2.128, 7.089], [7.636, 6.697, 12.655], [10.386, 4.636, 12.615], [9.746, 4.379, 5.96], [3.961, 7.389, 9.317], [6.796, 8.162, 7.865], [7.65, 5.815, 7.009], [4.055, 0.388, 8.444], [0.745, 3.134, 7.866], [2.475, 9.823, 10.566], [5.248, 6.652, 22.009], [8.209, 2.862, 15.992], [5.363, 0.168, 18.156], [0.686, 8.489, 16.092], [5.247, 2.768, 23.482], [7.104, 8.203, 19.463], [3.498, 4.064, 23.112], [1.688, 0.44, 18.037], [1.748, 2.768, 23.485], [6.999, 9.315, 23.11], [10.498, 0.285, 21.724], [6.998, 2.814, 21.528], [1.768, 10.173, 15.927], [5.25, 8.02, 23.48], [5.248, 10.46, 23.534], [3.662, 1.301, 14.504], [3.496, 2.813, 21.528], [1.939, 5.812, 18.028], [3.498, 9.314, 23.11], [1.365, 7.782, 17.845], [6.996, 4.064, 23.112], [0.087, 3.092, 19.378], [5.242, 9.221, 19.6], [10.45, 1.752, 17.928], [3.498, 0.286, 21.721], [8.745, 3.95, 18.749], [8.746, 6.65, 22.01], [0.001, 8.065, 21.524], [8.392, 0.02, 15.346], [8.866, 9.53, 19.713], [10.498, 9.312, 23.111], [1.763, 1.719, 19.833], [3.499, 5.537, 21.723], [8.383, 5.468, 15.947], [5.191, 1.616, 19.735], [1.747, 6.65, 22.008], [3.13, 2.016, 17.642], [2.734, 3.635, 15.356], [8.68, 1.717, 19.884], [8.748, 8.019, 23.481], [8.747, 10.461, 23.539], [6.904, 3.008, 19.415], [1.768, 4.259, 19.468], [6.572, 4.188, 17.66], [10.499, 2.812, 21.53], [8.758, 0.402, 18.268], [10.431, 8.224, 19.345], [3.434, 3.04, 19.401], [1.544, 9.575, 19.662], [5.249, 1.401, 22.01], [3.499, 8.063, 21.526], [1.748, 5.21, 23.535], [5.247, 5.21, 23.537], [5.284, 5.635, 18.358], [1.748, 1.4, 22.012], [8.749, 2.769, 23.485], [9.51, 7.571, 17.276], [5.182, 4.148, 19.761], [8.744, 5.21, 23.538], [6.996, 5.536, 21.722], [1.68, 6.838, 19.914], [7.001, 8.065, 21.525], [1.747, 8.018, 23.479], [7.0, 0.288, 21.722], [1.749, 10.46, 23.538], [3.271, 8.432, 19.426], [10.497, 4.064, 23.114], [6.414, 1.561, 14.227], [5.548, 6.76, 19.959], [8.781, 6.973, 19.892], [8.75, 1.402, 22.013], [10.496, 5.536, 21.724], [3.454, 9.933, 18.067], [2.367, 0.194, 14.52], [5.162, 2.736, 16.098], [7.374, 8.064, 15.277], [1.833, 6.442, 15.905], [10.412, 9.803, 17.625], [8.028, 7.076, 16.541], [7.138, 9.661, 17.968], [5.294, 0.08, 16.152], [6.599, 2.932, 16.762], [2.312, 5.244, 14.753], [8.096, 1.613, 14.664], [9.86, 8.515, 14.607], [5.318, 3.419, 10.051], [6.762, 6.97, 17.749], [2.603, 2.423, 14.405], [6.973, 1.686, 17.853], [3.664, 3.208, 16.642], [3.622, 4.471, 17.672], [9.046, 4.258, 16.995]]}, "structure_after_r2SCAN": {"cell_angstrom": [10.5, 10.5, 29.0], "elements": "O O O O O O Si O O O O O Si Si O O Si O O Si O O Si Si O O O Si O Si Si O O O O O Si O O O Si O O Si Si Si O Si Si Si Si Si O O Si Si O O O O O Si O O Si O O O O O O O Hf O Hf Hf O Hf Hf Hf O Hf O O O O O O O Hf Hf O Hf Hf O O O O Hf O O O Hf O O O O Hf O O O O O Hf O O O Hf Hf Hf O Hf O O O Hf Hf O O O O O O O O O O Hf Hf O O O Hf O O Be O O O O Ge O O Be Ge Ge O O O Be O Be O Ge", "tags": "11011101000011110100001111110101011001101010001011111001111110011000000121112121222212212121211121221121211211122111211112222122112212222121112211111111111111111111", "positions_angstrom": [[0.234, 3.201, 12.038], [2.518, 9.715, 13.278], [5.738, 10.232, 6.573], [3.587, 5.608, 13.806], [4.058, 3.431, 12.348], [4.265, 1.058, 11.04], [6.43, 6.566, 7.802], [10.364, 5.871, 11.71], [1.25, 0.537, 7.686], [0.655, 1.933, 5.566], [3.642, 8.702, 7.011], [6.142, 5.999, 9.323], [7.505, 5.065, 12.622], [5.199, 6.904, 10.302], [10.044, 1.33, 9.361], [6.172, 8.068, 10.975], [0.728, 7.141, 8.202], [2.238, 1.836, 9.715], [9.621, 7.134, 5.656], [8.644, 1.46, 8.541], [10.139, 5.967, 7.96], [3.02, 0.403, 5.893], [4.585, 4.947, 12.735], [0.202, 1.781, 12.869], [7.832, 9.151, 12.982], [9.138, 1.643, 13.342], [8.894, 7.92, 10.839], [5.142, 1.197, 15.287], [0.461, 9.756, 5.461], [8.401, 8.966, 14.514], [0.999, 1.764, 8.723], [4.627, 5.964, 11.48], [2.16, 6.698, 7.55], [0.836, 7.305, 9.779], [7.582, 4.558, 11.074], [4.944, 6.432, 7.087], [1.363, 0.512, 6.07], [7.779, 2.574, 9.31], [6.51, 2.257, 11.718], [7.773, 0.113, 8.314], [3.261, 0.564, 9.876], [8.379, 9.39, 6.144], [8.815, 4.471, 13.342], [7.14, 9.61, 7.201], [4.124, 10.233, 6.951], [3.674, 7.267, 7.722], [1.181, 1.837, 14.127], [10.28, 2.947, 6.551], [10.42, 7.371, 11.097], [7.589, 8.012, 11.817], [1.615, 9.743, 11.977], [6.912, 3.236, 10.445], [0.782, 4.884, 13.965], [0.056, 8.493, 7.607], [9.87, 8.713, 6.154], [4.921, 2.475, 11.34], [0.602, 0.532, 11.937], [0.71, 8.4, 12.03], [6.085, 4.7, 13.322], [3.758, 6.729, 18.206], [0.29, 4.328, 17.48], [9.252, 5.818, 6.604], [8.962, 2.128, 7.089], [7.575, 6.657, 12.677], [10.317, 4.618, 12.715], [9.746, 4.379, 5.96], [3.961, 7.389, 9.317], [6.796, 8.162, 7.865], [7.65, 5.815, 7.009], [4.055, 0.388, 8.444], [0.745, 3.134, 7.866], [2.457, 9.822, 10.54], [5.319, 6.447, 22.079], [8.22, 2.72, 16.036], [5.433, -0.022, 18.221], [0.708, 8.275, 16.165], [5.318, 2.563, 23.552], [7.176, 8.013, 19.526], [3.569, 3.859, 23.182], [1.759, 0.245, 18.118], [1.819, 2.564, 23.554], [7.07, 9.11, 23.18], [10.569, 0.08, 21.794], [7.069, 2.609, 21.598], [1.904, 9.883, 15.961], [5.322, 7.815, 23.55], [5.319, 10.255, 23.604], [3.638, 1.143, 14.638], [3.567, 2.608, 21.597], [1.994, 5.622, 18.104], [3.569, 9.109, 23.18], [1.375, 7.566, 17.922], [7.067, 3.859, 23.182], [0.148, 2.903, 19.446], [5.321, 9.035, 19.663], [10.527, 1.579, 17.996], [3.569, 0.081, 21.79], [8.803, 3.762, 18.831], [8.817, 6.445, 22.08], [0.072, 7.86, 21.594], [8.439, -0.099, 15.365], [8.94, 9.342, 19.767], [10.569, 9.107, 23.181], [1.839, 1.516, 19.9], [3.57, 5.332, 21.793], [8.435, 5.328, 16.015], [5.256, 1.416, 19.796], [1.819, 6.445, 22.078], [3.173, 1.847, 17.695], [2.795, 3.514, 15.43], [8.749, 1.522, 19.946], [8.82, 7.814, 23.551], [8.819, 10.256, 23.609], [6.966, 2.817, 19.487], [1.83, 4.06, 19.536], [6.653, 4.021, 17.736], [10.57, 2.607, 21.6], [8.832, 0.214, 18.324], [10.488, 8.024, 19.429], [3.497, 2.848, 19.473], [1.606, 9.378, 19.728], [5.32, 1.196, 22.079], [3.57, 7.858, 21.595], [1.819, 5.005, 23.605], [5.319, 5.005, 23.607], [5.344, 5.451, 18.434], [1.819, 1.195, 22.082], [8.82, 2.564, 23.555], [9.508, 7.461, 17.333], [5.248, 3.954, 19.838], [8.815, 5.005, 23.608], [7.068, 5.331, 21.792], [1.754, 6.648, 19.986], [7.073, 7.86, 21.594], [1.819, 7.814, 23.549], [7.072, 0.083, 21.792], [1.82, 10.255, 23.607], [3.344, 8.243, 19.504], [10.568, 3.859, 23.184], [6.409, 1.414, 14.27], [5.629, 6.566, 20.028], [8.844, 6.771, 19.958], [8.821, 1.197, 22.083], [10.567, 5.332, 21.794], [3.522, 9.746, 18.154], [2.625, -0.171, 14.638], [5.208, 2.581, 16.184], [7.414, 7.929, 15.3], [1.886, 6.277, 15.985], [10.497, 9.649, 17.659], [8.048, 6.941, 16.576], [7.21, 9.48, 18.029], [5.323, -0.078, 16.208], [6.664, 2.764, 16.836], [2.264, 5.077, 14.799], [8.102, 1.493, 14.689], [9.899, 8.378, 14.656], [5.32, 3.379, 10.01], [6.794, 6.809, 17.794], [2.524, 2.24, 14.593], [7.035, 1.513, 17.908], [3.714, 3.061, 16.723], [3.691, 4.292, 17.758], [9.072, 4.106, 17.073]]}, "run_times": ["melt and quench of 2 cells with the learned potential PET-MAD, 64 runs (164 atoms): 3,076 to 6,267 s each on 4 vCPUs (AMD EPYC).", "r²SCAN relaxation, 128 runs (164 atoms): 103 to 547 s each on 16 vCPUs (AMD EPYC, Intel Xeon).", "HSE06 single point, 4 runs (164 atoms): 415 to 1,285 s each on 16 vCPUs (AMD EPYC, Intel Xeon)."]}